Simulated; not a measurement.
{"formula": "BaPd(IO3)4", "space_group": "P1", "property": "relaxed structure and ground state", "method": {"name": "PBE+D3", "program": "dft", "in_general": "The crystal is relaxed with density functional theory in a plane-wave PAW code, using PBE+D3, with spin. That is PBE, a GGA functional, with the D3(BJ) correction for dispersion forces. DFT starts from a learned potential's guess (PET-MAD or PET-OMat) where that lies near the starting structure, and from the starting structure too where the guess goes far. A few collinear magnetic orders are tried wherever a moment survives, and the relaxation keeps the starting symmetry unless such an order lowers it. All this is at 0 K, for perfectly ordered crystals, without zero-point energy, spin–orbit coupling or a Hubbard U."}, "structure": {"cell": {"a": 5.8, "b": 7.346, "c": 8.068, "alpha": 105.27, "beta": 94.41, "gamma": 112.73}, "sites": [["Ba", "1a", 0.0017, 0.0008, -0.0034], ["Pd", "1a", 0.2094, 0.9969, 0.4748], ["I", "1a", 0.3013, 0.6909, 0.6872], ["I", "1a", 0.3087, 0.645, 0.1722], ["I", "1a", 0.6112, 0.3435, 0.8474], ["I", "1a", 0.6844, 0.3054, 0.3413], ["O", "1a", 0.0267, 0.393, 0.0934], ["O", "1a", 0.0673, 0.7749, 0.5898], ["O", "1a", 0.1033, 0.79, 0.2339], ["O", "1a", 0.1671, 0.6939, 0.8875], ["O", "1a", 0.2802, 0.2078, 0.7098], ["O", "1a", 0.337, 0.2177, 0.3566], ["O", "1a", 0.4318, 0.648, 0.3886], ["O", "1a", 0.4851, 0.3171, 0.0476], ["O", "1a", 0.5778, 0.9453, 0.7728], ["O", "1a", 0.6288, 0.6043, 0.8735], ["O", "1a", 0.6809, 0.0544, 0.223], ["O", "1a", 0.821, 0.3331, 0.5643]], "relaxed_in": "PBE+D3", "starting_structure": "a measured one from the Crystallography Open Database", "before_relaxation": {"space_group": "P1", "cell": {"a": 5.753, "b": 7.33, "c": 8.119, "alpha": 105.49, "beta": 94.39, "gamma": 112.42}, "sites": [["Ba", "1a", 0, 0, 0], ["Pd", "1a", 0.2128, 0.9973, 0.4757], ["I", "1a", 0.2985, 0.6913, 0.6889], ["I", "1a", 0.3077, 0.6441, 0.1756], ["I", "1a", 0.6072, 0.3428, 0.8489], ["I", "1a", 0.6821, 0.307, 0.3455], ["O", "1a", 0.0314, 0.3975, 0.0949], ["O", "1a", 0.0744, 0.7745, 0.5884], ["O", "1a", 0.1074, 0.7906, 0.2329], ["O", "1a", 0.1694, 0.6942, 0.8845], ["O", "1a", 0.2884, 0.212, 0.7066], ["O", "1a", 0.3424, 0.2166, 0.3568], ["O", "1a", 0.4244, 0.6466, 0.3865], ["O", "1a", 0.4844, 0.3097, 0.0453], ["O", "1a", 0.5784, 0.938, 0.7711], ["O", "1a", 0.6264, 0.6029, 0.8772], ["O", "1a", 0.6944, 0.0628, 0.227], ["O", "1a", 0.8134, 0.3406, 0.5641]]}}, "values": {"volume_Å3_per_atom": 16.65, "density_g_per_cm3": 5.23, "formation_energy_eV_per_atom": -0.721, "band_gap_eV": 1.94, "least_direct_gap_eV": 2.0, "magnetic_order": "none"}, "measured": ["Measured at an unlisted temperature: a = 5.753 Å, b = 7.330 Å, c = 8.119 Å, α = 105.49°, β = 94.39° and γ = 112.42° (Sun et al., Inorganic Chemistry, 2010; COD 4316840). The relaxed volume is 0.3% larger. In the measured cell, the relaxed fractional coordinates put every atom within 0.09 Å of its measured place."], "notes_on_the_results": {"notes": ["Relaxed BaPd(IO₃)₄: space group P1, 18 atoms in the primitive cell, 16.65 Å³ per atom, 5.23 g/cm³", "Neighbours: Ba has 10 O at 2.72 to 3.39 Å [2 more O at 4.02 to 4.04 Å]. Pd has 4 O (2 at 2.00 and 2 at 2.02 Å) [PdO₄ square, angles 86 to 93°]. I1, I2, I3 and I4 have 3 O at 1.83 to 1.90 Å [IO₃ trigonal pyramid]. O1, O4, O8, O9, O10 and O11 have 1 I at 1.83 to 1.85 Å and 1 Ba at 2.72 to 2.78 Å. O2 and O5 have 1 I at 1.88 to 1.89 Å, 1 Pd at 2.00 to 2.02 Å (I–O–Pd 117 to 120°) and 1 Ba at 3.29 to 3.39 Å. O3 and O6 have 1 I at 1.89 to 1.90 Å, 1 Pd at 2.00 to 2.02 Å (I–O–Pd 114 to 117°) and 1 Ba at 2.92 to 3.01 Å. O7 and O12 have 1 I at 1.83 to 1.84 Å. The shortest Ba–Pd distance is 3.96 Å.", "Formation energy: −0.721 eV per atom, from bcc Ba (space group Im-3m), fcc Pd (space group Fm-3m), solid I₂ (space group Cmce) and O₂ molecules.", "Magnetism: no moments survive from a start with parallel spins.", "Band gap (PBE+D3): 1.94 eV, indirect, from the zone-boundary point k = (0, 0, 0.5) to a point near k = (0.1, 0.33, −0.33). The least direct gap is 2.00 eV, at a point near k = (0.1, 0.39, −0.4). Here k is in the reciprocal axes of the conventional cell."]}, "run_times": {"this_calculation": ["PBE+D3 single point (18 atoms, 36 k-points, spin-polarised): 44 s on 4 vCPUs (Intel Xeon).", "PBE+D3 single point (18 atoms, 140 k-points): 18 s on 16 vCPUs (Intel Xeon).", "PBE+D3 relaxation (18 atoms, 36 k-points, 8 steps): 16 s on 16 vCPUs (Intel Xeon).", "PBE+D3 single point with band energies, 2 runs (18 atoms, 36 k-points): 13 s (bands at 61 k-points) and 22 s (bands at 155 k-points) on 16 vCPUs (Intel Xeon).", "PBE+D3 single point with band energies (18 atoms, 36 k-points, bands at 15 k-points): 18 s on 4 vCPUs (Intel Xeon).", "s-dftd3, D3 dispersion energies at several volumes (18 atoms): 2 s on 4 vCPUs (AMD EPYC).", "Together these used 23 vCPU-minutes."]}}